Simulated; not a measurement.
{"material": "amorphous Hf₈₅Ti₁₅ oxide", "nominal_atomic_percent": {"Hf": 28.33, "O": 66.67, "Ti": 5.0}, "how_its_cells_were_made": "The learned potential PET-MAD-S 1.6 cooled 6 melts of about 99 atoms (starting temperature 4100 to 4300 K) at 90 to 96 K/ps, with its pressure corrected to DFT's, to 45% of their starting temperature, and then to 300 K in a few ps. VASP, in r²SCAN+rVV10 without spin, then relaxed each glass's atoms and volume at 0 K. Springs kept the hot anions from pairing. So fast a quench leaves more disorder than a real glass has, and the composition may really crystallise or unmix.", "cell": "Number 1 of 6. One cell's values scatter about the glass's.", "atoms_in_the_cell": {"Hf": 28, "O": 66, "Ti": 5}, "structure": {"method": "A learned potential's quench, last relaxed in r²SCAN+rVV10 by our DFT code.", "cubic_cell_side_angstrom": 10.749, "positions_angstrom": {"Hf": [[0.08, 4.21, 2.0], [2.66, 1.52, 1.61], [3.93, 1.28, 8.41], [6.27, 4.01, 9.77], [7.95, 4.19, 4.75], [0.62, 8.36, 5.31], [2.19, 8.87, 2.35], [1.13, 2.69, 7.64], [5.86, 7.55, 8.34], [9.91, 9.94, 0.86], [9.06, 8.16, 8.45], [5.93, 0.94, 5.43], [6.79, 7.22, 5.32], [4.95, 4.28, 6.83], [9.04, 1.22, 6.89], [9.26, 7.23, 2.74], [4.03, 8.98, 5.91], [9.5, 4.85, 8.24], [5.37, 3.78, 1.98], [2.33, 6.33, 7.97], [4.38, 6.58, 0.75], [1.08, 9.75, 8.27], [7.93, 1.78, 1.83], [3.28, 6.18, 3.83], [4.16, 9.89, 10.69], [5.63, 9.7, 2.71], [0.28, 5.11, 5.07], [2.9, 2.93, 4.8]], "O": [[9.59, 6.54, 9.29], [8.41, 0.5, 0.3], [10.2, 9.55, 9.66], [3.88, 7.5, 7.53], [4.83, 7.26, 4.85], [4.69, 8.12, 2.02], [4.97, 7.97, 10.1], [7.75, 7.17, 7.24], [9.81, 2.9, 7.6], [0.35, 8.18, 1.44], [5.33, 2.83, 8.31], [4.72, 10.3, 4.43], [2.84, 10.33, 8.98], [1.51, 3.03, 0.93], [9.96, 0.68, 5.06], [7.67, 2.45, 5.83], [6.9, 0.63, 3.4], [1.72, 4.63, 3.53], [6.02, 10.3, 0.84], [7.99, 6.22, 3.98], [1.61, 1.83, 3.57], [7.03, 8.78, 3.89], [2.81, 1.93, 6.71], [3.73, 1.16, 10.75], [8.59, 8.68, 1.55], [1.25, 6.55, 6.26], [2.06, 9.31, 6.52], [2.52, 6.78, 1.93], [10.32, 8.82, 7.02], [3.95, 2.6, 2.83], [6.43, 5.19, 5.73], [3.57, 10.39, 2.06], [7.35, 8.77, 9.35], [0.19, 6.82, 3.94], [1.21, 7.7, 9.06], [6.48, 2.64, 0.61], [4.71, 5.51, 2.66], [5.9, 8.63, 6.64], [2.91, 6.11, 10.05], [9.33, 5.1, 6.23], [5.79, 5.52, 8.39], [2.57, 8.64, 0.32], [7.67, 10.6, 5.87], [0.31, 0.76, 7.67], [9.54, 5.66, 1.69], [0.97, 0.13, 1.58], [9.32, 0.26, 2.69], [2.62, 8.1, 4.28], [3.28, 4.62, 7.86], [9.81, 4.02, 3.89], [7.99, 0.56, 8.42], [7.04, 3.38, 3.09], [1.03, 9.8, 3.86], [9.59, 2.72, 1.61], [3.6, 4.79, 5.28], [1.18, 3.51, 5.81], [4.93, 2.67, 5.43], [9.47, 8.72, 4.45], [3.94, 3.99, 0.33], [2.35, 2.56, 9.22], [4.7, 0.19, 6.79], [6.02, 5.36, 0.51], [8.1, 4.03, 9.32], [5.41, 10.73, 9.2], [0.79, 4.63, 8.53], [0.91, 5.31, 0.37]], "Ti": [[8.37, 10.16, 4.24], [7.11, 10.55, 9.8], [2.3, 4.12, 10.3], [0.24, 0.64, 3.54], [1.32, 7.11, 0.11]]}}, "density": {"method": "The volume that VASP's r²SCAN+rVV10 gave after the learned potential's quench.", "known_error": "It was 4% from the measured density (root mean square) in 45 oxide glasses and dense films.", "g_per_cm3": 8.41}, "thermal_conductivity": {"method": "Calculated by the harmonic theory of Allen and Feldman, in r²SCAN+rVV10 without spin, by our plane-wave PAW DFT code. That relaxed the cell's atoms again at its volume, to 0.003 eV/Å, and found its force constants by perturbation theory, at 500 eV and Γ. They were interpolated to 4×4×4 wavevectors, with the long-ranged forces of the Born charges. A mode's diffusivity sums its couplings to the others by the heat flux, and we gave that sum's delta function a Gaussian's standard deviation of 1.1 meV, which is four spacings of the lower half of the modes. The modes have Bose–Einstein statistics, and the structure is frozen at every temperature. Anharmonicity, the long free paths of sound waves, any electrons' heat and a film's interfaces are left out.", "known_error": "It usually reads low, and it failed its check on films. For about 55 bulk oxide glasses at room temperature, it gave a median 0.8 of the measured value, and 0.65 to 1.1 for eight in ten. About a quarter of those were measured as diffusivities, which we multiplied by our own heat capacities. For 19 oxide and nitride films the median was 0.8 too, but that range was 0.5 to 1.6, and it predicted the changes between one laboratory's films no better than assuming none. In–Zn and In–Ga–Zn oxides read 0.45 to 0.75, and no oxide of Hf or Zr could be checked. Other temperatures are nearly unchecked, and the cold values can be much lower still, as Si₃N₄'s was at 100 K.", "at_300_k_w_per_m_k": 0.831, "along_x_y_and_z_at_300_k_w_per_m_k": [0.85, 0.838, 0.806], "by_temperature_w_per_m_k": {"100 K": 0.405, "150 K": 0.558, "200 K": 0.677, "250 K": 0.766, "300 K": 0.831, "400 K": 0.915, "500 K": 0.962, "600 K": 0.991}}, "dielectric_response": {"method": "Perturbation theory in r²SCAN+rVV10 by our DFT code, on a shifted 2×2×2 mesh, with the ions' part from the harmonic modes at Γ. One soft mode can dominate that part in a cell.", "known_error": "These weren't themselves checked against measurements. In 356 oxide cells both constants were a median 2% above those of a method in VASP, whose static constant erred by about 25% against measured oxides. That one was 1.6 to 1.8 times too high for five of nine films with much La or Zr, and only 0.4 to 0.6 of the four highest measured constants, those of Nb₂O₅, SrTa₂O₆, LaLuO₃ and a bismuth borate.", "electronic_dielectric_constant": 4.41, "static_dielectric_constant": 19.1, "mean_born_charges_e": {"Hf": 5.05, "O": -2.51, "Ti": 4.83}}, "run_times": ["r²SCAN+rVV10 relaxation, perturbation theory with a field and Allen–Feldman sums in our DFT code (99 atoms): 826 s on 16 vCPUs (AMD EPYC)."]}